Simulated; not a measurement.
{"material": "amorphous SiO₂/largely crystalline HfO₂ with an oxide layer of 75% Pa and 25% In", "family": "dipole layers between amorphous silica and largely crystalline hafnia", "design": {"dopant": "In", "codopant": "Pa", "share": 75}, "added_cations_1e14_per_cm2": {"In": 1.81, "Pa": 5.44}, "method": "Learned potentials made this structure. NEP89 quenched the two films, and PET-MAD relaxed them, and then, with every mass set to 25 u, melted the middle of the stack at 5000 K, held it at 3200 K for 4.5 ps, cooled it to 1400 K in 9 ps and then to 100 K, and relaxed it. r²SCAN at 500 eV (PAW, Γ point, dipole correction) then relaxed it for up to 12 steps, towards 0.12 eV/Å. Atoms tagged 0 stayed where the potentials put them, and those tagged 2 moved as one body. The undoped stacks' and crystalline oxides' values were calculated beforehand in the DFT code, with the same PAW files. A threshold shift is the vacuum step of a blank, which is the same stack with a layer of HfO₂, less this stack's.", "check_against_measurements": "This method missed its check: for six elements, differences between mean shifts were 0.32 V off, where 0.25 was allowed and predicting no change gives 0.44. That supports a large change's direction, and not its size. The other quantities are unchecked. No measured shift was compared for In. No measured shift was compared for Pa.", "limits": "There is no silicon channel, gate metal or fixed charge, and the layer was put at the interface by hand. The potentials have no explicit long-range electrostatics. PET-MAD's energies favour large dipoles more than r²SCAN's do, so it probably exaggerates differences between layers. The slab's free faces can set its gap. The melt's height is fixed by an assumed volume for each oxide, which the added thickness mostly repeats.", "note": "This is one small glass. Its step scatters from glass to glass by 0.6 to 1.2 V, depending on the layer, so only the mean of many is a prediction. A state's shares are as the DFT code divides it among the atoms, and another division would give other shares.", "zero_of_the_shifts": "The blank only adds HfO₂ to HfO₂, which should shift nothing, yet its vacuum step lies 0.26 ± 0.05 V from that of the stack with no layer, for an unknown cause. So the zero of these shifts is unsure by about that much, and those from the blank were mostly more negative than the measured ones. This layer's mean shift is negative from the blank and positive from the stack with no layer, so the calculation doesn't show which way it moves a threshold.", "threshold_shift_of_all_cells_V": {"mean": -0.176, "standard_error": 0.06, "cells": 127, "mean_from_the_stack_with_no_layer": 0.085}, "r2SCAN": {"vacuum_step_hafnia_less_silica_eV": -1.843, "slab_gap_eV": 2.458, "highest_filled_state_shares": {"O": 0.96, "Si": 0.03, "Hf": 0.0, "In": 0.01, "Pa": 0.0}, "lowest_empty_state_shares": {"O": 0.12, "Si": 0.0, "Hf": 0.0, "In": 0.0, "Pa": 0.87}, "threshold_shift_V": 0.474, "largest_force_left_eV_per_angstrom": 0.118, "dopants": {"In": {"effective_coordination_number": 4.91, "oxygen_bond_angstrom": 2.143, "share_of_its_oxygens_on_Si": 0.67, "share_of_its_oxygens_on_Hf": 0.0}, "Pa": {"effective_coordination_number": 5.77, "oxygen_bond_angstrom": 2.2, "share_of_its_oxygens_on_Si": 0.27, "share_of_its_oxygens_on_Hf": 0.5}}, "Si_O_Si_bridges": 43, "oxygens_on_one_Si": 11, "O_O_bonds": 0}, "structure_from_the_learned_potentials": {"cell_angstrom": [10.5, 10.5, 30.0], "elements": "O O Si O O O O Si Si O O Si O O O Si O O Si Si Si O O Si O O O Si O O Si Si O O O O O Si Si O O O Si Si O O Si O O Si O O O O O O O O O Si O Si Si O O O O Si Si O O Si Hf O O O Hf Hf O O O Hf O Hf O Hf Hf O O Hf Hf O O O O Hf O O O O Hf Hf O Hf Hf O O O O O O O O O Hf Hf Hf Hf O O O O O Hf O O Hf O O O O Hf O O O Hf Hf O O O Hf O O O In O In O O Pa Pa O O Pa O O O O O Pa O Pa O Pa O O O O O O", "tags": "10001011101011000110110111110011001110110101000100010101111001010000100011221212111121222222212221121212211211221112122212211111111212221122122111111111111111111111111111", "positions_angstrom": [[0.96, 2.884, 12.348], [0.514, 7.755, 8.208], [7.578, 5.099, 6.246], [5.448, 2.96, 7.601], [2.354, 8.127, 12.074], [6.96, 9.418, 6.029], [10.09, 8.022, 11.621], [1.816, 4.123, 12.912], [2.784, 0.453, 9.747], [1.35, 4.02, 5.662], [1.434, 0.19, 12.668], [0.034, 3.964, 6.646], [1.452, 1.251, 10.293], [3.094, 0.226, 18.864], [3.249, 5.728, 5.892], [6.077, 6.374, 8.5], [7.47, 6.648, 5.673], [9.591, 6.445, 9.628], [0.762, 1.361, 11.773], [3.808, 7.034, 6.656], [8.151, 0.829, 12.227], [5.889, 4.6, 11.932], [5.039, 7.69, 5.828], [9.691, 1.47, 16.373], [2.401, 5.382, 17.126], [8.662, 9.08, 9.454], [9.688, 1.131, 11.838], [6.762, 6.243, 11.562], [6.71, 7.757, 7.933], [0.316, 5.029, 7.838], [8.028, 0.075, 9.357], [2.719, 9.702, 12.432], [4.504, 6.445, 8.03], [2.979, 3.756, 7.733], [10.367, 5.225, 16.511], [3.464, 10.298, 11.09], [1.369, 5.622, 12.37], [4.164, 3.02, 8.558], [2.285, 6.641, 11.415], [3.628, 6.278, 14.724], [4.05, 3.232, 5.41], [1.773, 6.296, 9.901], [5.555, 2.891, 5.994], [9.018, 7.794, 10.41], [9.461, 0.794, 8.84], [3.743, 1.508, 8.966], [9.966, 0.881, 7.311], [7.471, 0.654, 10.761], [0.534, 10.145, 6.998], [2.902, 4.169, 6.142], [2.411, 9.718, 8.738], [6.079, 6.083, 10.054], [6.595, 4.036, 5.482], [7.88, 10.018, 13.15], [0.008, 2.388, 7.034], [3.472, 9.836, 13.869], [3.782, 6.062, 11.373], [6.059, 4.601, 14.774], [5.657, 8.792, 15.231], [0.559, 6.25, 8.849], [9.084, 4.483, 6.081], [10.468, 4.251, 15.222], [1.488, 8.949, 7.652], [4.317, 3.794, 9.97], [8.576, 0.774, 6.501], [6.12, 1.372, 5.819], [6.996, 5.216, 7.782], [7.029, 0.372, 6.755], [4.372, 4.549, 11.397], [2.605, 8.134, 6.766], [6.599, 0.377, 8.38], [6.583, 7.89, 6.309], [1.69, 1.737, 18.901], [3.123, 8.981, 20.808], [6.559, 5.496, 24.582], [1.64, 0.248, 22.776], [4.09, 3.572, 20.49], [2.751, 8.994, 23.058], [5.677, 8.981, 20.736], [9.417, 3.746, 22.578], [10.167, 2.696, 15.421], [1.873, 5.662, 19.173], [7.703, 3.662, 18.863], [9.074, 3.733, 20.339], [4.116, 1.998, 24.547], [2.017, 8.928, 18.973], [0.164, 0.244, 24.164], [4.17, 0.248, 22.582], [9.365, 1.997, 24.538], [2.754, 1.997, 23.067], [8.001, 5.495, 23.054], [9.364, 5.5, 24.534], [6.56, 8.99, 24.583], [2.946, 1.841, 20.94], [1.308, 1.996, 24.59], [5.415, 0.242, 24.167], [4.167, 3.744, 22.583], [5.759, 0.828, 16.343], [0.688, 10.286, 19.657], [6.886, 3.743, 22.776], [4.59, 7.228, 20.404], [5.414, 7.242, 24.161], [1.533, 4.268, 14.55], [5.415, 3.743, 24.168], [8.002, 1.994, 23.06], [8.248, 5.531, 20.969], [8.151, 0.392, 19.029], [1.637, 3.745, 22.777], [8.53, 8.97, 20.84], [5.38, 2.1, 20.001], [9.414, 7.244, 22.571], [6.887, 0.244, 22.773], [2.94, 5.538, 20.921], [5.279, 5.163, 20.039], [6.652, 1.717, 18.18], [0.162, 3.745, 24.166], [7.15, 8.995, 19.178], [2.751, 5.497, 23.061], [1.306, 5.498, 24.584], [9.418, 0.249, 22.576], [8.766, 7.454, 18.765], [4.165, 7.243, 22.577], [6.559, 1.992, 24.587], [4.465, 0.198, 20.39], [8.198, 2.023, 21.043], [2.859, 2.074, 16.984], [9.487, 0.495, 20.455], [5.44, 3.412, 17.595], [2.553, 3.67, 19.141], [6.135, 7.218, 18.992], [0.814, 7.855, 17.45], [0.162, 7.245, 24.158], [0.969, 7.464, 20.026], [1.634, 7.246, 22.766], [4.117, 8.993, 24.533], [8.001, 8.994, 23.053], [6.385, 5.224, 18.291], [5.728, 10.437, 18.734], [6.885, 7.244, 22.765], [1.308, 8.992, 24.583], [9.604, 7.025, 20.489], [9.366, 8.996, 24.528], [4.115, 5.498, 24.538], [0.051, 2.297, 20.069], [9.563, 6.79, 13.154], [0.291, 1.371, 17.531], [7.472, 3.95, 13.346], [8.126, 1.731, 16.754], [4.987, 5.822, 16.89], [3.758, 0.463, 15.774], [3.921, 3.99, 16.115], [7.564, 5.964, 16.768], [2.902, 9.195, 16.73], [9.281, 7.156, 16.666], [8.211, 7.662, 14.752], [3.357, 3.838, 12.497], [6.018, 6.906, 12.909], [3.276, 7.239, 18.848], [7.749, 8.999, 17.072], [2.236, 7.232, 15.861], [9.406, 4.832, 14.149], [5.962, 6.697, 14.965], [4.104, 2.393, 14.818], [7.489, 10.015, 15.235], [9.55, 0.097, 15.488], [10.468, 5.17, 19.695], [7.591, 7.609, 11.131], [8.14, 5.476, 12.121], [0.435, 7.341, 14.797], [7.529, 1.974, 13.178]]}, "structure_after_r2SCAN": {"cell_angstrom": [10.5, 10.5, 30.0], "elements": "O O Si O O O O Si Si O O Si O O O Si O O Si Si Si O O Si O O O Si O O Si Si O O O O O Si Si O O O Si Si O O Si O O Si O O O O O O O O O Si O Si Si O O O O Si Si O O Si Hf O O O Hf Hf O O O Hf O Hf O Hf Hf O O Hf Hf O O O O Hf O O O O Hf Hf O Hf Hf O O O O O O O O O Hf Hf Hf Hf O O O O O Hf O O Hf O O O O Hf O O O Hf Hf O O O Hf O O O In O In O O Pa Pa O O Pa O O O O O Pa O Pa O Pa O O O O O O", "tags": "10001011101011000110110111110011001110110101000100010101111001010000100011221212111121222222212221121212211211221112122212211111111212221122122111111111111111111111111111", "positions_angstrom": [[1.088, 2.739, 12.317], [0.514, 7.755, 8.208], [7.578, 5.099, 6.246], [5.448, 2.96, 7.601], [2.437, 8.011, 11.943], [6.96, 9.418, 6.029], [10.196, 7.943, 11.619], [1.983, 3.965, 12.817], [2.846, 0.413, 9.733], [1.35, 4.02, 5.662], [1.576, 0.041, 12.643], [0.034, 3.964, 6.646], [1.508, 1.163, 10.29], [3.649, -0.436, 18.626], [3.249, 5.728, 5.892], [6.077, 6.374, 8.5], [7.47, 6.648, 5.673], [9.615, 6.424, 9.641], [0.867, 1.21, 11.773], [3.808, 7.034, 6.656], [8.268, 0.643, 12.212], [6.058, 4.425, 11.818], [5.039, 7.69, 5.828], [10.217, 0.969, 16.129], [2.805, 4.692, 16.924], [8.66, 9.058, 9.514], [9.801, 0.963, 11.845], [6.914, 6.071, 11.526], [6.71, 7.757, 7.933], [0.316, 5.029, 7.838], [8.039, 0.06, 9.348], [2.844, 9.556, 12.341], [4.504, 6.445, 8.03], [2.979, 3.756, 7.733], [10.654, 4.732, 16.425], [3.576, 10.219, 11.031], [1.493, 5.458, 12.27], [4.164, 3.02, 8.558], [2.398, 6.522, 11.325], [4.017, 5.949, 14.62], [4.05, 3.232, 5.41], [1.836, 6.229, 9.833], [5.555, 2.891, 5.994], [9.074, 7.771, 10.445], [9.461, 0.794, 8.84], [3.743, 1.508, 8.966], [9.966, 0.881, 7.311], [7.523, 0.624, 10.774], [0.534, 10.145, 6.998], [2.902, 4.169, 6.142], [2.411, 9.718, 8.738], [6.144, 6.074, 10.056], [6.595, 4.036, 5.482], [8.048, 9.772, 13.054], [0.008, 2.388, 7.034], [3.656, 9.56, 13.748], [3.892, 5.951, 11.375], [6.225, 4.198, 14.619], [5.925, 8.557, 15.189], [0.559, 6.25, 8.849], [9.084, 4.483, 6.081], [10.699, 3.849, 15.074], [1.488, 8.949, 7.652], [4.367, 3.783, 9.941], [8.576, 0.774, 6.501], [6.12, 1.372, 5.819], [6.996, 5.216, 7.782], [7.029, 0.372, 6.755], [4.513, 4.451, 11.38], [2.605, 8.134, 6.766], [6.599, 0.377, 8.38], [6.583, 7.89, 6.309], [2.251, 1.108, 18.668], [3.661, 8.336, 20.59], [7.141, 4.824, 24.37], [2.222, -0.424, 22.564], [4.634, 2.943, 20.287], [3.333, 8.322, 22.846], [6.212, 8.339, 20.556], [9.999, 3.074, 22.365], [10.522, 2.265, 15.187], [2.381, 5.006, 18.975], [8.249, 3.059, 18.657], [9.628, 3.082, 20.136], [4.698, 1.326, 24.334], [2.543, 8.28, 18.772], [0.746, -0.428, 23.951], [4.752, -0.424, 22.37], [9.947, 1.325, 24.325], [3.336, 1.325, 22.854], [8.583, 4.823, 22.842], [9.946, 4.828, 24.321], [7.142, 8.318, 24.37], [3.516, 1.179, 20.717], [1.89, 1.324, 24.378], [5.997, -0.43, 23.955], [4.749, 3.072, 22.37], [6.302, 0.377, 16.241], [1.208, 9.676, 19.328], [7.468, 3.071, 22.563], [5.096, 6.585, 20.191], [5.996, 6.57, 23.948], [1.748, 4.089, 14.445], [5.997, 3.071, 23.956], [8.584, 1.322, 22.847], [8.791, 4.868, 20.766], [8.693, -0.257, 18.851], [2.219, 3.073, 22.564], [9.089, 8.313, 20.64], [5.938, 1.473, 19.825], [9.996, 6.572, 22.358], [7.469, -0.428, 22.56], [3.499, 4.881, 20.713], [5.846, 4.534, 19.868], [7.197, 1.132, 18.064], [0.744, 3.073, 23.953], [7.662, 8.37, 19.03], [3.333, 4.825, 22.848], [1.888, 4.826, 24.372], [10.0, -0.423, 22.363], [9.205, 6.792, 18.578], [4.747, 6.571, 22.364], [7.141, 1.32, 24.374], [4.997, -0.44, 20.181], [8.756, 1.37, 20.823], [3.486, 1.452, 16.855], [10.048, -0.151, 20.248], [5.992, 2.824, 17.434], [3.094, 3.035, 18.954], [6.59, 6.621, 18.755], [1.236, 7.096, 17.362], [0.744, 6.573, 23.945], [1.495, 6.835, 19.874], [2.216, 6.574, 22.553], [4.699, 8.321, 24.32], [8.583, 8.322, 22.84], [6.889, 4.613, 18.104], [6.26, 9.814, 18.549], [7.467, 6.572, 22.553], [1.89, 8.32, 24.37], [10.131, 6.373, 20.28], [9.948, 8.324, 24.315], [4.697, 4.826, 24.325], [0.604, 1.646, 19.842], [9.793, 6.501, 13.019], [0.871, 0.91, 17.229], [7.674, 3.698, 13.183], [8.66, 1.114, 16.596], [5.367, 5.186, 16.791], [4.345, -0.27, 15.696], [4.49, 3.294, 15.932], [7.907, 5.454, 16.506], [3.273, 8.48, 16.562], [9.601, 6.669, 16.463], [8.409, 7.321, 14.61], [3.534, 3.69, 12.475], [6.209, 6.586, 12.971], [3.774, 6.574, 18.645], [8.232, 8.454, 16.909], [2.484, 6.522, 15.774], [9.601, 4.486, 14.063], [6.21, 6.339, 14.98], [4.585, 1.714, 14.675], [7.944, 9.622, 15.137], [10.049, -0.395, 15.24], [11.005, 4.526, 19.525], [7.694, 7.492, 11.218], [8.32, 5.266, 12.006], [0.612, 6.895, 14.735], [7.696, 1.723, 13.255]]}, "run_times": ["melt and quench of 2 cells with the learned potential PET-MAD, 64 runs (170 atoms): 4,447 to 6,312 s each on 4 vCPUs (AMD EPYC).", "r²SCAN relaxation, 128 runs (170 atoms): 335 to 3,341 s each on 16 vCPUs (AMD EPYC, Intel Xeon).", "HSE06 single point, 4 runs (170 atoms): 583 to 734 s each on 16 vCPUs (AMD EPYC)."]}